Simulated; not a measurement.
{"material": "amorphous Al₆₀La₄₀ oxide", "family": "amorphous high-κ oxides", "design": {"base": "Al", "second": "La", "second_percent": 40, "third": null, "third_percent": 0, "fourth": null, "fourth_percent": 0, "nitrogen": 0}, "nominal_atomic_percent": {"Al": 24.0, "La": 16.0, "O": 60.0}, "method": "One cell of this glass, which learned potentials quenched from the melt and DFT then relaxed. One cell's values scatter about the glass's. Springs kept the hot anions from pairing. So fast a quench leaves more disorder than a real glass has, and the composition may really crystallise or unmix. VASP then calculated the cells in r²SCAN+rVV10 at one k-point, without spin. A cell counts as relaxed if no force is over 0.15 eV/Å. A learned potential proposes how the ions follow a strain or a field, and directions in which it slides are pinned. That can leave one cell's modulus a fifth too high. The moduli are Voigt's averages, an upper bound. Neighbours are counted within 1.32 times the cation's usual distance to its three nearest anions, and their means are over the cations. The mean bond length averages each kind of bond's median. The formation energy is from the elements' crystals and molecules, whose runs had their own cutoff and k-meshes, with no correction. The electrons' responses are plain r²SCAN's. The spectrum is of independent electrons on a finer mesh, with the empty bands raised by HSE06's shift. Tauc's line is fitted where α is 30,000 to 200,000 per cm, and no gap is given where it ends well below the cells' lowest transitions. The index is at 633 nm, from ε∞ in a finite field, with that spectrum's dispersion.", "check_against_measurements": {"summary": "Against measurements on dense films and bulk glasses of oxides and oxynitrides, this method's mean error, and its root-mean-square error in a change, were: density 1% low and 5% (45 cases); Young's modulus 18% low and 21% (29 cases); index 1% high and 3% (34 cases); dielectric constant κ 3% low and 37% (76 cases); Tauc gap 13% low and 23% (31 cases, and 1 with no value). Over amorphous materials of all sorts, they were 1% high and 2% for 50 bond lengths, and 1% high and 13% for 53 coordination numbers. No formation energy or thermal conductivity was compared.", "properties": {"density": {"bar": "met", "least_change_taken_as_resolved": "12%"}, "Young's modulus": {"bar": "missed, with an error in a change of 21% (23% among films), against a bar of 11% and 64% for predicting no change", "least_change_taken_as_resolved": "26%"}, "refractive index": {"bar": "missed, with an error in a change of 4.1% among films, against a bar of 3.5% and 19% for predicting no change", "least_change_taken_as_resolved": "7%"}, "dielectric constant κ": {"bar": "missed, with an error in a change of 37% (45% among films), against a bar of 15% and 90% for predicting no change", "least_change_taken_as_resolved": "57%"}, "Tauc gap": {"bar": "missed, with an error in a change of 23%, against a bar of 9% and 39% for predicting no change", "least_change_taken_as_resolved": "26%"}, "mean bond length": {"bar": "missed, with an error in a change of 2.7% among films, against a bar of 2% and 22% for predicting no change", "least_change_taken_as_resolved": "4%"}, "mean coordination number": {"bar": "missed, with an error in a change of 13% (15% among films), against a bar of 10% and 69% for predicting no change", "least_change_taken_as_resolved": "17%"}}}, "atoms_in_the_cell": {"Al": 24, "La": 16, "O": 60}, "density_g_per_cm3": 4.585, "youngs_modulus_gpa": 105.758, "mean_coordination": 5.375, "mean_bond_length_angstrom": 2.171, "formation_energy_ev_per_atom": -3.49, "static_dielectric_constant": 13.125, "refractive_index": 1.829, "tauc_gap_ev": 6.114, "bulk_modulus_gpa": 92.099, "shear_modulus_gpa": 40.408, "electronic_dielectric_constant": 3.276, "hse06_gap_between_levels_at_gamma_ev": 5.304, "failures": [], "structure_from_the_learned_potential": {"cubic_cell_side_angstrom": 11.149, "positions_angstrom": {"Al": [[9.353, 10.041, 10.479], [5.251, 10.108, 2.985], [4.296, 0.394, 8.297], [2.808, 10.944, 1.265], [4.766, 3.459, 5.57], [9.138, 3.128, 7.837], [8.921, 6.54, 3.223], [1.806, 2.745, 4.937], [0.103, 6.39, 1.067], [7.821, 3.491, 4.217], [7.347, 7.561, 9.788], [4.366, 5.438, 1.233], [7.538, 8.901, 1.455], [6.444, 2.293, 9.724], [8.51, 8.889, 7.679], [0.926, 11.113, 4.0], [10.194, 2.015, 10.473], [3.921, 0.516, 5.023], [9.929, 1.522, 5.054], [3.899, 3.476, 8.77], [2.315, 5.782, 10.288], [1.137, 10.909, 9.874], [0.861, 8.409, 10.915], [2.797, 4.993, 3.341]], "La": [[2.773, 5.814, 6.613], [10.265, 6.05, 8.84], [5.228, 2.383, 1.818], [6.71, 5.338, 7.834], [8.068, 4.44, 0.854], [5.121, 8.735, 6.775], [1.002, 2.128, 7.87], [1.07, 9.115, 6.852], [7.139, 0.891, 6.761], [10.752, 5.226, 5.226], [4.297, 8.505, 10.514], [9.199, 9.49, 4.606], [8.681, 0.883, 1.902], [5.808, 6.515, 3.875], [1.452, 2.724, 1.265], [2.437, 8.305, 3.568]], "O": [[0.414, 9.444, 4.51], [10.342, 0.432, 3.578], [1.755, 6.106, 4.301], [2.134, 10.001, 11.025], [5.646, 6.504, 6.147], [8.333, 0.627, 4.924], [9.188, 0.622, 10.416], [7.906, 5.853, 10.11], [10.569, 7.227, 10.816], [0.535, 6.562, 7.084], [3.292, 1.844, 8.499], [5.961, 4.933, 1.648], [1.57, 0.325, 2.374], [2.555, 10.657, 4.784], [10.24, 3.255, 9.211], [9.945, 9.378, 6.859], [7.789, 7.781, 2.783], [1.379, 11.037, 8.167], [10.053, 2.711, 0.911], [9.514, 3.165, 4.568], [8.257, 9.183, 9.423], [11.028, 9.679, 10.054], [1.917, 7.456, 9.782], [1.133, 7.8, 1.455], [5.8, 7.485, 8.86], [7.901, 5.221, 3.803], [7.058, 2.29, 0.207], [2.957, 8.013, 6.052], [3.432, 1.344, 0.764], [4.776, 0.21, 6.538], [4.95, 0.579, 3.612], [9.773, 7.187, 4.563], [5.248, 3.585, 9.83], [6.623, 8.149, 0.188], [3.487, 2.227, 5.213], [9.036, 9.675, 1.002], [3.961, 9.726, 1.803], [2.502, 4.56, 9.01], [5.85, 0.843, 8.963], [6.485, 3.155, 5.378], [7.436, 2.693, 2.725], [8.347, 7.179, 7.977], [9.747, 1.783, 6.908], [5.091, 8.811, 4.158], [3.915, 6.141, 10.897], [6.79, 10.314, 2.193], [0.724, 1.41, 10.346], [4.54, 4.039, 7.209], [1.138, 5.136, 0.322], [1.543, 3.613, 3.474], [9.147, 4.702, 7.125], [7.527, 2.847, 8.411], [0.704, 1.402, 5.24], [7.321, 9.647, 6.643], [4.1, 4.696, 4.541], [3.409, 4.051, 1.799], [3.762, 6.449, 2.569], [9.962, 5.768, 2.055], [4.006, 9.86, 8.675], [1.405, 3.822, 6.256]]}}, "structure_relaxed_by_dft": {"cubic_cell_side_angstrom": 11.152, "positions_angstrom": {"Al": [[9.36, 10.053, 10.474], [5.256, 10.118, 2.987], [4.298, 0.39, 8.287], [2.809, 10.947, 1.267], [4.767, 3.466, 5.58], [9.146, 3.123, 7.838], [8.909, 6.548, 3.218], [1.807, 2.748, 4.944], [0.095, 6.394, 1.065], [7.822, 3.497, 4.228], [7.357, 7.562, 9.79], [4.372, 5.443, 1.231], [7.546, 8.919, 1.452], [6.45, 2.279, 9.73], [8.513, 8.878, 7.681], [0.931, 11.121, 4.005], [10.205, 2.015, 10.47], [3.927, 0.523, 5.023], [9.934, 1.525, 5.055], [3.904, 3.473, 8.774], [2.316, 5.784, 10.289], [1.148, 10.909, 9.878], [0.862, 8.413, 10.916], [2.802, 4.997, 3.339]], "La": [[2.768, 5.814, 6.62], [10.265, 6.033, 8.853], [5.231, 2.389, 1.816], [6.717, 5.333, 7.841], [8.067, 4.433, 0.863], [5.123, 8.734, 6.767], [1.002, 2.123, 7.874], [1.073, 9.107, 6.87], [7.153, 0.884, 6.762], [10.739, 5.238, 5.224], [4.307, 8.508, 10.507], [9.21, 9.494, 4.609], [8.677, 0.896, 1.906], [5.8, 6.519, 3.881], [1.448, 2.726, 1.27], [2.425, 8.308, 3.571]], "O": [[0.422, 9.448, 4.518], [10.345, 0.424, 3.583], [1.752, 6.108, 4.295], [2.14, 10.001, 11.033], [5.644, 6.5, 6.151], [8.332, 0.638, 4.919], [9.191, 0.63, 10.388], [7.91, 5.849, 10.133], [10.571, 7.231, 10.814], [0.531, 6.563, 7.099], [3.297, 1.843, 8.49], [5.963, 4.938, 1.669], [1.57, 0.327, 2.375], [2.559, 10.664, 4.782], [10.257, 3.26, 9.208], [9.952, 9.369, 6.865], [7.782, 7.792, 2.783], [1.376, 11.041, 8.167], [10.05, 2.712, 0.905], [9.52, 3.169, 4.564], [8.267, 9.183, 9.425], [11.038, 9.685, 10.059], [1.916, 7.456, 9.783], [1.128, 7.805, 1.458], [5.802, 7.49, 8.863], [7.899, 5.228, 3.813], [7.048, 2.273, 0.222], [2.959, 8.006, 6.057], [3.427, 1.35, 0.766], [4.791, 0.212, 6.532], [4.942, 0.589, 3.601], [9.77, 7.194, 4.555], [5.259, 3.577, 9.832], [6.629, 8.166, 0.184], [3.488, 2.233, 5.226], [9.046, 9.693, 1.0], [3.971, 9.731, 1.801], [2.508, 4.559, 9.016], [5.853, 0.83, 8.966], [6.488, 3.161, 5.393], [7.43, 2.694, 2.736], [8.343, 7.173, 7.999], [9.749, 1.779, 6.901], [5.101, 8.817, 4.163], [3.914, 6.15, 10.901], [6.801, 10.326, 2.203], [0.729, 1.403, 10.355], [4.537, 4.046, 7.216], [1.128, 5.139, 0.312], [1.557, 3.612, 3.477], [9.144, 4.699, 7.125], [7.539, 2.833, 8.424], [0.705, 1.405, 5.236], [7.329, 9.637, 6.634], [4.101, 4.695, 4.542], [3.405, 4.061, 1.792], [3.763, 6.453, 2.57], [9.945, 5.779, 2.047], [3.99, 9.859, 8.662], [1.393, 3.826, 6.258]]}}, "run_times": ["melt and quench on the learned potential PET-MAD-S 1.6 (with VASP's single points, to correct its pressure), 6 runs (100 atoms): 3,745 to 7,754 s each on 4 vCPUs (AMD EPYC, Intel Xeon).", "r²SCAN+rVV10 relaxation in VASP, 6 runs (100 atoms): 420 to 1,288 s each on 16 vCPUs (AMD EPYC, Intel Xeon).", "r²SCAN response to a field in VASP, 4 runs (100 atoms): 1,609 to 2,269 s each on 16 vCPUs (AMD EPYC).", "r²SCAN+rVV10 force constants in VASP, 4 runs (100 atoms): 622 to 1,197 s each on 16 vCPUs (AMD EPYC, Intel Xeon).", "r²SCAN+rVV10 elastic constants in VASP, 6 runs (100 atoms): 1,214 to 2,433 s each on 16 vCPUs (AMD EPYC, Intel Xeon).", "HSE06 levels in VASP, 4 runs (100 atoms): 202 to 430 s each on 16 vCPUs (AMD EPYC, Intel Xeon).", "r²SCAN optical spectrum in VASP, 4 runs (100 atoms): 688 to 1,226 s each on 16 vCPUs (AMD EPYC)."]}